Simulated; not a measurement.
{"film": "amorphous Al₂O₃", "gas": "Kr", "method": "Plane-wave PAW DFT in VASP 6.6.1, at Γ, in fixed periodic cells with one neutral molecule or atom of the gas. The learned potential PET-MAD-S 1.6, with D3, proposed the sites and paths, and chose the optimiser's steps. Any structure here was then relaxed on r²SCAN+rVV10's own forces, with a cutoff of 400 eV and VASP's standard PAW datasets for most non-metals. Those settings also gave the vibrations, and leave multiple bonds such as N₂'s about 1% too long. Energies are single points at those structures, with more accurate datasets and a cutoff of 600 eV, in r²SCAN+rVV10, rev-vdW-DF2, PBE0-D3(BJ) and r²SCAN. The last lacks long-range dispersion, and any of them may prefer another site or path than the first's. Spin is assumed to be absent. Energies have no zero-point or thermal term, unless they say so.", "cells": "The film is modelled by 6 periodic cells, with no surface, which were chosen from 8 for a low energy and a wide gap. First the learned potential PET-MAD-S 1.6 quenched them from the melt at a median of about 60 K/ps, with springs to keep hot anions from pairing. r²SCAN, in an earlier build of our DFT code, then aged each by keeping whichever of over 100 local disturbances lowered it, and r²SCAN+rVV10 relaxed it to zero stress. This case tried 5 of them, with their atoms relaxed again in VASP.", "check_against_measurements": "This case has no verdict of its own. r²SCAN+rVV10's medians, with zero-point energy, were compared with measurements by marks that were set beforehand. For He, Ne, H₂, O₂, Ar and N₂ in plain, melt-quenched amorphous SiO₂ they're 0.07 eV from silica glass's heats of solution on average, and five bind too strongly. That passes the mark of 0.1 eV, but is 64% of their mean size, so it shows little more than that they're small. SiO₂ of ordinary density that was built by bond switching does the same.", "known_errors": "These are in r²SCAN+rVV10, with percentages of the values' mean size. A case's cells scatter by 0.12 eV (33%) on average, as a standard deviation, so a median of five is itself rough. In cells of 22 films, nearly all of light elements, eight k-points, relaxing at the final settings, or single points in a second code (our DFT code) each moved the value by at most 0.006 eV (under 2%) on average, as did eight copies of the cell with one molecule, in the learned potential. A harder search from another seed found a site more than 0.05 eV lower in 1 of 30 cells, by 0.38 eV (57% of that one).", "film_alone": {"atoms_in_a_cell": {"Al": 44, "O": 66}, "density_g_per_cm3": 3.18, "median_gap_at_Γ_eV": {"r²SCAN+rVV10": 4.31, "rev-vdW-DF2": 3.71, "PBE0-D3(BJ)": 6.23, "r²SCAN": 4.39}}, "definitions": "A cell's energy of solution is that of moving one molecule or atom from the vacuum to the lowest site found in that cell, and is negative where it binds. The gas has to stay whole, with no new covalent bond, though it may bind to a metal's ion, and H₂O, NH₃, HF and H₂ to any cation. The potential relaxed it from dozens of starts in each cell, and r²SCAN+rVV10 from the lowest few of those. A real film also has rare sites that cells so small lack, which could hold the first of a gas more tightly. The gas's vibrations are harmonic, with the film held. One whose force constant is negative or under 0.05 eV/Å² is listed as soft, and is raised to that wherever it's used. The film's strain energy is that of its atoms as they stand, with the gas taken away, minus the relaxed film's. Two of the film's atoms count as bonded up to 0.33 Å beyond their covalent radii's sum, but not a metal to a metal, Si or Ge, nor two cations that only share an edge. A bond is listed as broken or made only if their distance also changes by more than 0.5 Å.", "cells_with_a_value": 5, "median_energy_of_solution_eV": {"r²SCAN+rVV10": 1.66, "rev-vdW-DF2": 1.71, "PBE0-D3(BJ)": 1.6, "r²SCAN": 2.05}, "methods_with_dispersion_agree": {"on_the_sign": true, "spread_eV": 0.11, "as_a_percent_of_r²SCAN+rVV10's": 7}, "r²SCAN+rVV10's_median_with_the_gas's_zero-point_energy_eV": 1.68, "by_cell": {"cell 1": {"energy_above_the_free_gas_eV": {"r²SCAN+rVV10": 1.66, "rev-vdW-DF2": 1.71, "PBE0-D3(BJ)": 1.6, "r²SCAN": 2.05}, "r²SCAN+rVV10": {"zero-point_energy_above_the_free_gas's_eV": 0.02, "gas's_wavenumbers_per_cm": [60, 130, 190], "nearest_contacts_Å": "Kr···O 2.58, Kr···O 2.68, Kr···O 2.81, Kr···Al 3.03, Kr···Al 3.04, Kr···O 3.07", "gas's_Bader_charge": -0.01, "from_its_centre_to_the_untouched_film's_nearest_atom_Å": 2.25, "film's_largest_move_Å": "O 0.36", "film's_strain_energy_eV": 0.65, "film's_bonds_changed": "none", "film's_atoms_within_4_Å_of_that_centre": "O -1.71 1.93 0.19; O 2.58 -0.69 0.21; O -1.24 -2.44 0.62; Al 2.75 0.36 -1.21; Al 2.02 -2.23 -0.47; O 1.71 1.45 -2.10; Al -2.31 1.51 -1.39; O 0.68 -2.70 -1.48; O -1.00 1.65 -2.57; Al -1.07 -2.85 -1.12; O -3.16 -0.17 0.87; O 2.17 0.68 2.38; O -0.08 -1.26 3.07; Al -0.13 -2.69 2.00; Al -2.59 1.45 1.68; O -1.48 -1.77 -2.52; O 1.47 -2.91 1.21; O 2.49 -1.04 -2.24; Al -1.31 -0.03 -3.28; O -2.92 0.11 -2.20; Al -3.01 -1.95 0.84; O 2.35 2.85 0.39; O 0.40 -0.50 -3.67; Al 1.07 0.02 3.57; Al -1.15 3.63 0.54; Al 0.46 2.79 -2.62; O -0.13 3.71 -1.05; Al 3.55 -0.55 1.67; Al 1.15 -2.08 -3.19; Al 2.28 2.47 2.13"}}, "cell 2": {"energy_above_the_free_gas_eV": {"r²SCAN+rVV10": 2.35, "rev-vdW-DF2": 2.4, "PBE0-D3(BJ)": 2.25, "r²SCAN": 2.75}, "r²SCAN+rVV10": {"zero-point_energy_above_the_free_gas's_eV": 0.02, "gas's_wavenumbers_per_cm": [80, 110, 120], "nearest_contacts_Å": "Kr···O 2.94, Kr···Al 3.03, Kr···O 3.03, Kr···O 3.04, Kr···O 3.05, Kr···O 3.08", "gas's_Bader_charge": 0.0, "from_its_centre_to_the_untouched_film's_nearest_atom_Å": 0.66, "film's_largest_move_Å": "O 2.42", "film's_strain_energy_eV": 2.23, "part_of_that_which_stays_once_the_film_is_relaxed_without_the_gas_eV": 2.09, "film's_bonds_changed": {"broken": {"Al–O": 10}, "made": {"Al–O": 12}}, "film's_atoms_within_4_Å_of_that_centre": "O 0.86 0.68 2.73; Al -1.10 -2.81 0.26; O 0.49 -2.93 -0.62; O 2.99 -0.39 -0.43; O -2.70 -0.82 -1.15; O -1.92 2.21 -0.96; O 1.42 0.51 -2.79; O -1.61 1.45 2.32; O -0.44 -2.65 1.84; Al -2.04 2.40 0.83; O 2.24 2.21 1.04; O -0.39 -1.58 -2.91; Al -3.07 0.85 -1.03; O -0.21 3.20 1.28; Al 3.22 1.36 -0.07; Al 2.72 -0.56 -2.14; Al -0.10 0.04 -3.56; Al -0.05 2.23 2.79; O -1.49 1.02 -3.16; O -3.38 1.18 0.67; Al 0.24 -0.61 3.70; Al -2.12 -1.89 -2.53; Al 2.55 1.27 2.58; Al 0.83 -2.88 -2.44; O -2.20 -3.05 -1.10; O -2.85 -2.37 1.46"}}, "cell 3": {"energy_above_the_free_gas_eV": {"r²SCAN+rVV10": 1.26, "rev-vdW-DF2": 1.44, "PBE0-D3(BJ)": 1.16, "r²SCAN": 1.63}, "r²SCAN+rVV10": {"zero-point_energy_above_the_free_gas's_eV": 0.02, "gas's_wavenumbers_per_cm": [100, 140, 160], "nearest_contacts_Å": "Kr···Al 2.75, Kr···O 2.77, Kr···Al 2.82, Kr···O 2.83, Kr···O 2.89, Kr···O 2.90", "gas's_Bader_charge": -0.03, "from_its_centre_to_the_untouched_film's_nearest_atom_Å": 2.33, "film's_largest_move_Å": "O 0.45", "film's_strain_energy_eV": 0.43, "film's_bonds_changed": "none", "film's_atoms_within_4_Å_of_that_centre": "Al -1.42 1.27 1.98; O 1.83 1.43 -1.51; Al 1.01 -2.62 -0.26; O -1.43 2.38 0.58; O -2.36 -1.54 -0.63; O 1.89 -1.83 1.21; Al -1.38 -1.61 -2.09; O 0.13 1.16 2.82; O 0.23 -2.37 -1.91; O -1.73 -0.39 2.51; O 2.50 -1.47 -1.20; O -0.52 -3.11 0.58; O 1.18 2.83 1.00; Al 2.37 -0.01 -2.19; O -1.37 2.09 -2.23; Al 2.18 2.63 -0.39; Al -2.51 2.20 -0.86; O -1.47 -0.26 -3.15; Al -0.21 1.00 -3.51; Al -2.32 -2.74 0.75; Al 1.54 2.16 2.61; O 1.21 -0.20 -3.54; Al 3.41 -1.53 0.30; O -3.61 0.99 -0.24; Al -0.37 3.89 0.64; Al -0.37 -0.25 3.95"}}, "cell 4": {"energy_above_the_free_gas_eV": {"r²SCAN+rVV10": 1.19, "rev-vdW-DF2": 1.35, "PBE0-D3(BJ)": 1.12, "r²SCAN": 1.58}, "r²SCAN+rVV10": {"zero-point_energy_above_the_free_gas's_eV": 0.02, "gas's_wavenumbers_per_cm": [110, 120, 160], "nearest_contacts_Å": "Kr···O 2.71, Kr···O 2.77, Kr···O 2.90, Kr···O 2.98, Kr···O 3.00, Kr···O 3.06", "gas's_Bader_charge": -0.01, "from_its_centre_to_the_untouched_film's_nearest_atom_Å": 2.48, "film's_largest_move_Å": "O 0.29", "film's_strain_energy_eV": 0.32, "film's_bonds_changed": "none", "film's_atoms_within_4_Å_of_that_centre": "O -0.93 0.28 -2.52; O 0.66 2.29 1.42; O -2.07 -1.75 1.03; O 2.40 -1.59 -0.78; O -0.17 -2.33 -1.88; O -1.97 1.37 1.89; Al 1.10 -2.82 -0.75; O 2.08 -0.59 2.24; Al -2.58 0.23 -1.73; Al 2.96 -0.76 0.71; O 0.59 -2.94 0.95; O 2.92 0.98 0.65; Al -2.29 -0.38 2.15; Al 1.91 1.24 2.22; O -0.77 -1.12 2.91; Al 0.58 3.31 0.05; Al -0.83 -2.68 2.01; Al -0.63 2.17 2.64; Al -0.56 1.96 -2.89; O 0.18 3.09 -1.73; O -3.07 1.65 -0.79; O 2.85 0.82 -2.01; Al -0.45 -1.28 -3.50; O 0.51 1.22 3.58; O -3.37 -1.31 -1.27; O 1.52 -0.67 -3.54; Al 3.32 1.97 -0.71; Al 3.03 -1.08 -2.38"}}, "cell 5": {"energy_above_the_free_gas_eV": {"r²SCAN+rVV10": 2.2, "rev-vdW-DF2": 2.18, "PBE0-D3(BJ)": 2.14, "r²SCAN": 2.59}, "r²SCAN+rVV10": {"zero-point_energy_above_the_free_gas's_eV": 0.03, "gas's_wavenumbers_per_cm": [130, 160, 180], "nearest_contacts_Å": "Kr···O 2.72, Kr···O 2.76, Kr···O 2.80, Kr···O 2.80, Kr···O 2.88, Kr···O 2.88", "gas's_Bader_charge": -0.03, "from_its_centre_to_the_untouched_film's_nearest_atom_Å": 2.5, "film's_largest_move_Å": "O 0.31", "film's_strain_energy_eV": 0.57, "film's_bonds_changed": {"broken": {"Al–O": 1}, "made": {"Al–O": 1}}, "film's_atoms_within_4_Å_of_that_centre": "O -0.50 -2.34 1.30; O 0.21 2.36 1.42; O -1.61 -0.99 -2.06; O 1.80 1.86 -1.07; O -2.66 -0.98 0.51; O 1.01 0.04 2.70; Al 2.40 0.22 -1.62; O 2.61 -1.18 -0.53; Al -0.08 -1.30 2.63; Al -2.77 -0.16 -1.03; O -0.39 1.44 -2.57; Al -1.59 2.51 0.58; O -2.59 1.58 -0.78; Al -0.29 -0.21 -3.11; O 1.37 -0.75 -2.73; Al 1.88 2.49 0.66; O 0.41 -2.85 -1.42; Al 0.48 -3.35 0.25; O -1.53 -0.42 3.09; Al 0.46 2.85 -2.00; Al 0.16 1.66 3.09; O -2.56 1.59 1.88; Al -3.05 -0.12 2.06; Al -1.08 -2.63 -2.34; O -0.93 3.49 -0.91; O 3.12 1.46 1.51; Al -2.36 -2.65 1.36; Al 3.21 -2.05 0.80; Al 1.98 -2.50 -2.39"}}}, "run_times": ["r²SCAN+rVV10 relaxation and vibrations of the free gas, in VASP (1 atoms): 47 s on 16 vCPUs (AMD EPYC).", "single points in r²SCAN+rVV10, then rev-vdW-DF2, then r²SCAN, then PBE0-D3(BJ), in VASP, 16 runs (1 to 111 atoms): 177 to 1,920 s each on 16 vCPUs (AMD EPYC, Intel Xeon).", "r²SCAN+rVV10 relaxation of the film alone, in VASP, 13 runs (110 atoms): 95 to 854 s each on 16 vCPUs (AMD EPYC, Intel Xeon).", "the search for sites and paths with the learned potential PET-MAD-S 1.6, 5 runs (111 atoms): 6,356 to 11,310 s each on 16 vCPUs (AMD EPYC, Intel Xeon).", "r²SCAN+rVV10 relaxation of the gas at a site, in VASP, 12 runs (111 atoms): 114 to 229 s each on 16 vCPUs (AMD EPYC, Intel Xeon).", "r²SCAN+rVV10 search for the saddle at a top, in VASP, 45 runs (111 atoms): 213 to 2,408 s each on 16 vCPUs (AMD EPYC, Intel Xeon).", "r²SCAN+rVV10 relaxations from both sides of the highest top, in VASP, 5 runs (111 atoms): 1,022 to 1,610 s each on 16 vCPUs (AMD EPYC, Intel Xeon).", "single points in r²SCAN+rVV10, in VASP, 10 runs (110 atoms): 149 to 336 s each on 16 vCPUs (AMD EPYC, Intel Xeon).", "r²SCAN+rVV10 vibrations of the gas in the held film, in VASP, 10 runs (111 atoms): 260 to 463 s each on 16 vCPUs (AMD EPYC, Intel Xeon)."]}